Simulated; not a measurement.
{"formula": "Y4In2O", "space_group": "I4/mmm", "property": "Bader charges", "method": {"name": "r²SCAN, with Bader's analysis of the density", "program": "our DFT code", "known_error": "In our tests on over 100 crystals, our DFT code's and VASP's mean charges of an element differed by 0.01 e in the median, and by about 0.3 e at most, in perchlorates, where our DFT code's match a calculation with all the electrons."}, "notes": ["Sites are numbered by element in the order of the structure's list, and are given only where an element's atoms differ by 0.05 e or more.", "A Bader charge is not an oxidation state: in a salt it's usually smaller, and in an alloy it also counts how the atoms share the space.", "Our own script averages the atoms' charges, and gives any maximum of the density on a bond between two like atoms of a non-metal or metalloid to those atoms.", "Electrons between the atoms, as in an electride, count as an atom's unless the density has a maximum there."], "caution": "The crystal's structure or ground state is in some doubt; see the notes after the results.", "values": {"mean_charges_e": {"Y": 1.55, "In": -2.33, "O": -1.55}, "charges_of_unlike_sites_e": {"Y1": 1.51, "Y2": 1.6}, "mean_basin_volumes_Å3": {"Y": 18.1, "In": 45.2, "O": 13.7}}, "structure": {"cell": {"a": 4.631, "c": 16.449}, "sites": [["Y", "4c", 0, 0.5, 0], ["Y", "4e", 0, 0, 0.1691], ["In", "4e", 0, 0, 0.3619], ["O", "2a", 0, 0, 0]], "relaxed_in": "r²SCAN", "starting_structure": "a calculated one from the Alexandria database"}, "ground_state": {"method": "r²SCAN", "program": "our DFT code", "energy_above_hull_meV_per_atom": 49, "magnetic_order": "none"}, "notes_on_the_results": {"notes": ["The remaining notes are on the crystal's structure and ground state.", "Another structure of this formula, one from Alexandria in space group P2_1/m, lies 9 meV per atom below the crystal.", "The ground state's bands, in r²SCAN, touch or overlap only slightly, and that functional can close a real gap."]}, "run_times": {"this_property": ["Our DFT code, r²SCAN single point with Bader charges (7 atoms, 512 k-points): 17 s on 4 vCPUs (AMD EPYC)."]}}